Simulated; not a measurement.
{"material": "amorphous Si₀.₉Al₀.₁O₁.₆₇N₀.₁₉ on 4H-SiC", "family": "amorphous insulators on GaN and silicon carbide", "design": {"channel": "4H-SiC", "host": "Si", "guest": "Al", "share": 0.1, "nitrogen": 0.1}, "what": "one cell of amorphous Si₀.₉Al₀.₁O₁.₆₇N₀.₁₉", "formula": "Al4N8O68Si37", "method": "Quenched from the melt with the learned potential PET-MAD, which also gave the vibrations, and relaxed with its cell in r²SCAN (our DFT code). The gap with vibrations is from one snapshot, so its difference from the gap at rest is noisy. A gap is at Γ. It passes over one filled level for every 20 anions, and up to as many empty ones that are spread over fewer than ten atoms. The optical permittivity is from r²SCAN in VASP.", "check_against_measurements": {"summary": "Barriers for holes were compared with 18 photoemission values from three groups, mostly of simple oxides on GaN. A change of insulator within one group's values was 0.63 eV off, against 1.03 eV for predicting no change, but among the metal oxides alone it was hardly better than predicting no change. Barriers for electrons failed the same check (1.6 eV off, no better than no change), and oxynitrides, the interface's own dipole and the other properties are unchecked.", "properties": {"barrier for holes": {"bar": "missed, with an error in a change of 0.63 eV, where 0.5 was allowed and predicting no change gives 1.03", "least_change_taken_as_resolved": "0.65 eV"}}, "failed": {"barrier for electrons": "an error in a change of 1.63 eV, against a bar of 0.50 and 1.60 for predicting no change"}}, "known_limit": "Against 12 measured cases on GaN and SiC, ten of this method's conduction edges were within about 0.8 eV, as often high as low. MgO's was about 3 eV too low, and that of an oxide of Al and Ti 1.5 eV too high. So a change in the barrier for electrons between insulators was no better than predicting none.", "caveats": ["By our own rule, a cell is partly crystallised if its cations' strongest Bragg peak is over half a perfect crystal's. Glassy ones have 0.15 to 0.4 of it, and some lie between.", "The hybrid's gaps of these glasses can miss those of real films by about 2 eV either way. Silica's is 9.9 eV against a measured 8.9 (Afanas'ev and Stesmans, 2000), and MgO's barriers on GaN are 2.3 eV for holes and 0.1 for electrons, against a measured 1.2 and 2.8 (Supardan and colleagues, 2019)."], "quench_ps": 14.1, "partly_crystallised": false, "density_g_cm3": 2.354, "optical_permittivity_zz": 2.302, "gap_ev": {"r2scan": 4.94, "hse06": 6.06, "dielectric_dependent_pbe0": 8.685, "dielectric_dependent_pbe0_with_vibrations": 8.077}, "cations": {"Al": {"anions_around": 4.0, "median_bond_angstrom": 1.752}, "Si": {"anions_around": 3.946, "median_bond_angstrom": 1.623}}, "largest_force_left_ev_angstrom": 0.053, "structure_from_learned_potential": {"lattice_angstrom": [[11.842, 0.0, 0.0], [0.0, 11.842, 0.0], [0.0, 0.0, 11.842]], "sites_fractional": [["O", 0.1002, 0.8724, 0.6359], ["O", 0.9015, 0.1788, 0.8368], ["O", 0.4839, 0.8113, 0.5044], ["O", 0.396, 0.4958, 0.7828], ["Si", 0.1284, 0.6236, 0.9059], ["Si", 0.94, 0.0397, 0.5052], ["Si", 0.6621, 0.6774, 0.9255], ["Si", 0.488, 0.4152, 0.5346], ["O", 0.2112, 0.4276, 0.3503], ["O", 0.8937, 0.7512, 0.6516], ["O", 0.7595, 0.2379, 0.1966], ["Si", 0.3187, 0.268, 0.6366], ["O", 0.4428, 0.8979, 0.7058], ["O", 0.9766, 0.8673, 0.2098], ["Si", 0.8441, 0.7867, 0.5298], ["Si", 0.798, 0.8982, 0.8978], ["Si", 0.5041, 0.5103, 0.8608], ["O", 0.0877, 0.6613, 0.5597], ["O", 0.0857, 0.6093, 0.3397], ["Si", 0.0005, 0.465, 0.0572], ["O", 0.8795, 0.1105, 0.4055], ["Si", 0.2917, 0.3314, 0.3985], ["O", 0.4305, 0.8317, 0.9245], ["Si", 0.4712, 0.4223, 0.1026], ["O", 0.3318, 0.1313, 0.6483], ["O", 0.3244, 0.7197, 0.6264], ["Si", 0.213, 0.5618, 0.3285], ["O", 0.4209, 0.3766, 0.4186], ["O", 0.3771, 0.3232, 0.1218], ["O", 0.6581, 0.2147, 0.4036], ["O", 0.6982, 0.9851, 0.9307], ["O", 0.5946, 0.7286, 0.034], ["O", 0.8896, 0.8892, 0.0003], ["Si", 0.6875, 0.3551, 0.4131], ["O", 0.1821, 0.5113, 0.8467], ["O", 0.8774, 0.9203, 0.5081], ["N", 0.9915, 0.331, 0.9904], ["O", 0.4879, 0.0349, 0.8914], ["O", 0.5914, 0.359, 0.0993], ["Si", 0.1039, 0.8701, 0.2612], ["Si", 0.6352, 0.923, 0.2173], ["Si", 0.5505, 0.1305, 0.3615], ["O", 0.4959, 0.1881, 0.2513], ["Si", 0.2615, 0.7017, 0.1225], ["N", 0.1143, 0.8292, 0.3998], ["O", 0.0863, 0.7125, 0.8138], ["O", 0.4518, 0.5423, 0.5651], ["O", 0.7661, 0.9133, 0.1789], ["Si", 0.7314, 0.4324, 0.9016], ["O", 0.8632, 0.958, 0.7937], ["Si", 0.884, 0.2965, 0.9037], ["Si", 0.4869, 0.8107, 0.0497], ["Si", 0.5845, 0.0267, 0.9919], ["O", 0.5621, 0.6338, 0.8414], ["N", 0.8834, 0.4787, 0.1438], ["O", 0.0776, 0.0329, 0.4849], ["O", 0.3878, 0.7557, 0.1233], ["O", 0.7404, 0.7765, 0.8714], ["Si", 0.1452, 0.9155, 0.5158], ["Al", 0.0392, 0.742, 0.6751], ["N", 0.4664, 0.0893, 0.4594], ["Si", 0.0481, 0.6997, 0.4363], ["O", 0.7133, 0.77, 0.5088], ["Si", 0.7909, 0.5828, 0.1101], ["O", 0.0661, 0.0402, 0.8136], ["O", 0.2461, 0.5116, 0.6282], ["O", 0.9771, 0.2634, 0.2213], ["O", 0.6491, 0.0453, 0.297], ["Si", 0.3721, 0.2113, 0.1999], ["O", 0.6897, 0.5889, 0.1994], ["N", 0.2919, 0.9354, 0.5354], ["O", 0.1703, 0.9821, 0.0144], ["Si", 0.6798, 0.2585, 0.0809], ["Si", 0.2671, 0.463, 0.7543], ["O", 0.2548, 0.3248, 0.7432], ["O", 0.6272, 0.4157, 0.3104], ["Al", 0.7715, 0.1451, 0.3194], ["O", 0.1358, 0.1789, 0.0919], ["O", 0.6097, 0.1459, 0.0504], ["N", 0.7576, 0.3072, 0.9746], ["O", 0.2595, 0.5926, 0.2039], ["O", 0.1083, 0.415, 0.1319], ["Si", 0.5875, 0.5428, 0.2757], ["Si", 0.8715, 0.8405, 0.1285], ["Si", 0.1668, 0.9935, 0.8822], ["Al", 0.8663, 0.3579, 0.242], ["Si", 0.0568, 0.2857, 0.1142], ["Si", 0.4161, 0.9322, 0.8346], ["O", 0.6091, 0.4241, 0.8378], ["O", 0.9128, 0.7169, 0.4297], ["O", 0.8471, 0.7082, 0.1149], ["Si", 0.3648, 0.0551, 0.5397], ["Si", 0.9355, 0.0691, 0.7642], ["O", 0.4526, 0.489, 0.986], ["O", 0.2814, 0.9687, 0.8238], ["Si", 0.1958, 0.0629, 0.1267], ["O", 0.2877, 0.2309, 0.3056], ["N", 0.7367, 0.5612, 0.9728], ["O", 0.3281, 0.098, 0.1346], ["O", 0.2489, 0.282, 0.5188], ["O", 0.9313, 0.0975, 0.6325], ["Al", 0.5943, 0.7554, 0.4273], ["O", 0.4426, 0.3247, 0.6278], ["O", 0.82, 0.3554, 0.3845], ["O", 0.0243, 0.5765, 0.984], ["O", 0.4756, 0.5164, 0.2], ["Si", 0.3883, 0.8354, 0.5915], ["O", 0.5916, 0.8295, 0.2985], ["O", 0.2217, 0.6761, 0.9936], ["Si", 0.326, 0.6, 0.5593], ["O", 0.1778, 0.7934, 0.1767], ["O", 0.1511, 0.9991, 0.2367], ["O", 0.6244, 0.397, 0.5265], ["O", 0.8459, 0.4065, 0.8241], ["O", 0.5656, 0.6186, 0.3818], ["O", 0.292, 0.6151, 0.428], ["N", 0.5464, 0.9358, 0.0997]]}, "structure_after_r2scan": {"lattice_angstrom": [[11.884, -0.15, -0.286], [-0.15, 11.958, -0.065], [-0.286, -0.065, 11.657]], "sites_fractional": [["O", 0.1106, 0.8692, 0.6407], ["O", 0.8919, 0.1798, 0.8336], ["O", 0.4866, 0.8096, 0.5092], ["O", 0.3899, 0.4965, 0.7779], ["Si", 0.1296, 0.6154, 0.9048], ["Si", 0.9437, 0.0373, 0.5029], ["Si", 0.6599, 0.6776, 0.925], ["Si", 0.4896, 0.417, 0.5369], ["O", 0.2084, 0.4304, 0.3538], ["O", 0.9009, 0.7534, 0.6493], ["O", 0.7614, 0.2452, 0.1998], ["Si", 0.3204, 0.2667, 0.6327], ["O", 0.4417, 0.9019, 0.7088], ["O", 0.9833, 0.8668, 0.2084], ["Si", 0.8486, 0.7855, 0.5248], ["Si", 0.791, 0.9003, 0.8969], ["Si", 0.5031, 0.51, 0.8539], ["O", 0.0873, 0.6599, 0.5585], ["O", 0.0843, 0.609, 0.3349], ["Si", 0.0005, 0.4624, 0.0612], ["O", 0.8832, 0.1106, 0.4033], ["Si", 0.2904, 0.3338, 0.3935], ["O", 0.4249, 0.8311, 0.925], ["Si", 0.4737, 0.4199, 0.0968], ["O", 0.3365, 0.1322, 0.6453], ["O", 0.33, 0.7179, 0.6302], ["Si", 0.2107, 0.5625, 0.3283], ["O", 0.4205, 0.3793, 0.4165], ["O", 0.3785, 0.3214, 0.1107], ["O", 0.6613, 0.2188, 0.407], ["O", 0.692, 0.984, 0.9275], ["O", 0.5942, 0.7284, 0.0331], ["O", 0.8821, 0.8939, 0.0049], ["Si", 0.6887, 0.3591, 0.4193], ["O", 0.1779, 0.5062, 0.8389], ["O", 0.8828, 0.9169, 0.499], ["N", 0.9845, 0.3282, 0.996], ["O", 0.4819, 0.0366, 0.896], ["O", 0.5918, 0.3573, 0.0978], ["Si", 0.1118, 0.867, 0.2609], ["Si", 0.6392, 0.9246, 0.2229], ["Si", 0.5521, 0.1316, 0.3623], ["O", 0.4938, 0.1901, 0.2519], ["Si", 0.2662, 0.7004, 0.1255], ["N", 0.1165, 0.8265, 0.401], ["O", 0.0882, 0.7072, 0.8155], ["O", 0.4546, 0.5427, 0.5682], ["O", 0.7695, 0.9121, 0.1897], ["Si", 0.728, 0.4338, 0.8977], ["O", 0.8552, 0.9601, 0.7936], ["Si", 0.876, 0.2964, 0.9027], ["Si", 0.4882, 0.8086, 0.0506], ["Si", 0.5846, 0.0253, 0.9939], ["O", 0.5589, 0.6336, 0.8357], ["N", 0.8875, 0.4826, 0.1478], ["O", 0.081, 0.0302, 0.4912], ["O", 0.3937, 0.7532, 0.1275], ["O", 0.7354, 0.777, 0.8699], ["Si", 0.1491, 0.914, 0.5192], ["Al", 0.045, 0.7402, 0.6748], ["N", 0.4714, 0.0885, 0.4605], ["Si", 0.0477, 0.6984, 0.4326], ["O", 0.7169, 0.7684, 0.5089], ["Si", 0.7929, 0.583, 0.1133], ["O", 0.0602, 0.0446, 0.8126], ["O", 0.2439, 0.5093, 0.6187], ["O", 0.9769, 0.2709, 0.232], ["O", 0.6504, 0.0503, 0.298], ["Si", 0.3713, 0.2146, 0.1937], ["O", 0.6944, 0.5845, 0.203], ["N", 0.2967, 0.9333, 0.5329], ["O", 0.1623, 0.9828, 0.0129], ["Si", 0.6799, 0.2609, 0.08], ["Si", 0.2612, 0.4599, 0.747], ["O", 0.2529, 0.3227, 0.7354], ["O", 0.6251, 0.4172, 0.3148], ["Al", 0.7718, 0.1536, 0.3227], ["O", 0.122, 0.1736, 0.1031], ["O", 0.6152, 0.1431, 0.0547], ["N", 0.7513, 0.3087, 0.9705], ["O", 0.2602, 0.5923, 0.2059], ["O", 0.1095, 0.413, 0.1376], ["Si", 0.5901, 0.5427, 0.2762], ["Si", 0.8697, 0.8422, 0.1328], ["Si", 0.1613, 0.9917, 0.8786], ["Al", 0.8699, 0.3651, 0.2505], ["Si", 0.0528, 0.2846, 0.1227], ["Si", 0.4097, 0.9327, 0.8371], ["O", 0.6056, 0.4265, 0.8272], ["O", 0.9123, 0.7147, 0.4238], ["O", 0.8444, 0.7106, 0.1173], ["Si", 0.3707, 0.0537, 0.5391], ["Si", 0.9281, 0.0704, 0.7641], ["O", 0.4579, 0.4868, 0.9798], ["O", 0.2756, 0.968, 0.8251], ["Si", 0.1913, 0.0628, 0.1283], ["O", 0.2857, 0.2384, 0.2939], ["N", 0.7341, 0.5618, 0.9726], ["O", 0.3227, 0.1022, 0.1266], ["O", 0.2507, 0.2771, 0.5104], ["O", 0.9272, 0.095, 0.63], ["Al", 0.5924, 0.7565, 0.4298], ["O", 0.4436, 0.3269, 0.6287], ["O", 0.8204, 0.3623, 0.3925], ["O", 0.0276, 0.5679, 0.9822], ["O", 0.4775, 0.5142, 0.1956], ["Si", 0.3904, 0.8337, 0.5917], ["O", 0.5921, 0.8343, 0.3036], ["O", 0.2265, 0.6684, 0.9943], ["Si", 0.3296, 0.599, 0.5611], ["O", 0.1837, 0.7913, 0.1768], ["O", 0.1619, 0.9949, 0.2407], ["O", 0.6257, 0.3992, 0.5323], ["O", 0.8407, 0.4071, 0.8236], ["O", 0.5666, 0.6204, 0.3806], ["O", 0.2934, 0.62, 0.4284], ["N", 0.5499, 0.9343, 0.101]]}, "run_times": ["r²SCAN and HSE06 on the channel's crystal in our DFT code (8 atoms): 8 s on 16 vCPUs (Intel Xeon).", "melt, quench and vibrations of the glass with PET-MAD, 6 runs (117 atoms): 2,857 to 3,039 s each on 4 vCPUs (AMD EPYC).", "r²SCAN relaxation of the glass in our DFT code, 6 runs (117 atoms): 100 to 266 s each on 16 vCPUs (AMD EPYC, Intel Xeon).", "levels of the glass in our DFT code, once with HSE06 and twice with dielectric-dependent PBE0, 6 runs (117 atoms): 205 to 927 s each on 16 vCPUs (AMD EPYC, Intel Xeon).", "melt and quench of the insulator on the channel with PET-MAD, 10 runs (291 atoms): 1,005 to 1,940 s each on 16 vCPUs (AMD EPYC, Intel Xeon).", "r²SCAN relaxation of the stack in our DFT code, 10 runs (387 atoms): 140 to 249 s each on 16 vCPUs (AMD EPYC, Intel Xeon)."]}